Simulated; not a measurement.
{"formula": "Hf3FeZn2", "space_group": "Cmmm", "property": "magnetic ordering temperature, exchange couplings and magnons", "method": {"name": "r²SCAN linear response, with a classical Monte Carlo", "program": "The DFT code and UppASD 6.0.2"}, "notes": ["The spins are turned slightly, with all the electrons free to relax, and the energy is mapped on E = −Σ J e·e over pairs of unit vectors, so a positive J favours parallel spins.", "The Curie–Weiss temperature is much rougher than an ordering temperature, and can have the wrong sign where couplings compete.", "A coupling's neighbours are the number of such pairs that an atom of its first site has, on average.", "An element's sites are numbered as they come in the structure.", "The values leave out spin–orbit coupling.", "The remaining notes are on the crystal's structure and ground state.", "r²SCAN puts the magnetic metals Cr, Fe and Co too low in energy beside many of their compounds, so one that has been made can seem unstable, most of all where that element is among its competing phases.", "r²SCAN can give a metal moments that are too large, or that the real one lacks, and can choose the wrong order."], "caution": "Some of these results are doubtful; see the notes after them.", "values": {"curie_temperature_K": 485, "mean_field_temperature_K": 677, "curie_weiss_temperature_K": 677, "model_keeps_the_order": true, "magnon_bandwidth_meV": 369, "mean_spins_by_hirshfeld_partitioning_μB": {"Fe": 1.56}, "chief_couplings": [{"pair": "Fe–Fe", "distance_Å": 3.33, "neighbours": 2, "J_meV": 48.0}, {"pair": "Fe–Fe", "distance_Å": 4.48, "neighbours": 1, "J_meV": 13.3}, {"pair": "Fe–Fe", "distance_Å": 4.6, "neighbours": 2, "J_meV": 8.3}, {"pair": "Fe–Fe", "distance_Å": 6.42, "neighbours": 2, "J_meV": 2.9}, {"pair": "Fe–Fe", "distance_Å": 6.5, "neighbours": 2, "J_meV": 3.2}, {"pair": "Fe–Fe", "distance_Å": 7.31, "neighbours": 2, "J_meV": 3.0}, {"pair": "Fe–Fe", "distance_Å": 7.31, "neighbours": 4, "J_meV": 0.2}]}, "structure": {"cell": {"a": 4.602, "b": 13.776, "c": 6.501}, "sites": [["Hf", "4k", 0, 0, 0.2439], ["Hf", "8n", 0, 0.3293, 0.2392], ["Fe", "4i", 0, 0.1625, 0], ["Zn", "2b", 0.5, 0, 0], ["Zn", "2c", 0.5, 0, 0.5], ["Zn", "4j", 0, 0.1642, 0.5]], "relaxed_in": "r²SCAN", "starting_structure": "a calculated one from the Alexandria database"}, "ground_state": {"method": "r²SCAN", "program": "dft", "energy_above_hull_meV_per_atom": 31, "magnetic_order": "ferrimagnetic"}, "notes_on_the_results": {"notes": ["In this calculation it is a metal. The moments on Hf1 (0.35 μB) and Hf2 (0.42 μB) count as induced, and not as spins. Induced moments are by Hirshfeld's partitioning. The spins of Fe are given the atoms' own moments, by Hirshfeld's partitioning, since the DFT code's figure for the moment that turns with each is much smaller, or of the other sign. The magnons depend on that choice, and are rough.", "All of one atom's couplings add up to: Fe +175 meV. The model fades them out between 12 and 24 Å, and each sum is of the faded ones, though the chief couplings are given whole.", "In the model this order is stable against every small turn, so no spiral, canting or other order lies lower.", "The magnons are from linear spin-wave theory without anisotropy, and the stiffness D of ħω = Dq² is 6460 meV Å², the geometric mean of three principal values that run from 4200 to 9300. That is an exchange stiffness A of 6.0 pJ/m. The stiffness is for the crystal's own net moment, which is 0.15 times the sum of the model's spins. With the two so far apart, neither stiffness is given as a value. The higher magnons would be broadened by the electrons' spin flips.", "The response is on a k-mesh of 576 points, with a smearing of 0.1 eV.", "A metal's distant couplings converge slowly. In our test on 142 metals of up to 16 atoms, by the force theorem, a k-mesh 1.5 times as fine, with the couplings faded out by 36 Å, changed the mean-field temperature by a median 1%. It changed those stiffnesses and magnon speeds that we would give as values by a median 3%, and one in ten by over 14%, and it reversed the order's stability against small turns in 9 of the metals."]}, "run_times": {"this_property": ["r²SCAN single point (12 atoms, 72 k-points, spin-polarised, light settings): 10 s on 4 vCPUs (AMD EPYC).", "r²SCAN single point with exchange couplings (12 atoms, 576 k-points, spin-polarised): 11 min on 16 vCPUs (Intel Xeon).", "UppASD, classical Heisenberg Monte Carlo temperature scan with the model's ground state and spin waves (2 spins and 578 couplings per cell, supercells of some thousands of spins): 4.6 min on 2 vCPUs (AMD EPYC).", "Together these used 3.2 vCPU-hours."]}}